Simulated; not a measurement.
{"formula": "SrSnO3", "space_group": "I4/mcm", "property": "point defect", "of": {"defect": "interstitial Sr"}, "method": {"name": "HSE06 supercell at one k-point, with the atoms held where r²SCAN left them after a search in PBEsol, and corrected for its size", "program": "VASP 6.6.1, with our DFT code for the band gap and the permittivities, and pydefect 0.10.1 for the correction", "known_error": "This sort of defect wasn't checked systematically, but donors' levels deeper than 0.1 eV were 0.3 eV from measured ones on average, and anion vacancies' 0.5 eV."}, "notes": ["Charges from +2 to 0 were calculated, in a supercell of 60 atoms whose images lie 9.9 Å apart. There, at one mean-value k-point, away from Γ, VASP relaxed six defect structures with PBEsol, and then, with r²SCAN, the best at each charge that the defect held. A relaxation stops, often at its first step in the second functional, once it is predicted to gain under 4 meV more in the first or 8 meV in the second, and that gain is counted. One that runs out of steps may have up to 50 meV left. The size correction (after Kumagai and Oba) uses a static permittivity of 15.2 to 18.8 by axis.", "Only its likeliest places were calculated, so a lower one may have been missed. Only the nearest neighbours are listed, so longer bonds may be left out.", "The remaining notes are on the crystal's structure and ground state.", "A real form can lie above another if it is made at high pressure or temperature. DFT can also misrank two forms, as r²SCAN puts rutile above anatase, and hcp Co above bcc.", "The gap in r²SCAN is typically 20 to 30% too narrow, by our tests."], "caution": "Some of these results are doubtful; see the notes after them.", "structure": {"cell": {"a": 5.675, "c": 8.225}, "sites": [["Sr", "4b", 0, 0.5, 0.25], ["Sn", "4c", 0, 0, 0], ["O", "4a", 0, 0, 0.25], ["O", "8h", 0.1979, 0.6979, 0]], "relaxed_in": "r²SCAN", "starting_structure": "a calculated one from the Materials Project"}, "values": {"host_band_gap_eV": 3.48, "stable_charges": [2, 1, 0], "further_charges_may_be_stable": true, "transition_levels": [{"charges": "+2/+1", "above_valence_band_eV": 3.43, "below_conduction_band_eV": 0.05, "kind": "shallow donor"}, {"charges": "+1/0", "above_valence_band_eV": 3.47, "below_conduction_band_eV": 0.01, "kind": "shallow donor"}]}, "ground_state": {"method": "r²SCAN", "program": "our DFT code", "energy_above_hull_meV_per_atom": 7, "magnetic_order": "none"}, "notes_on_the_results": {"notes": ["VASP then ran HSE06 on two of the defect's structures and on the perfect cell, with the atoms held. Those are the states that were stable in r²SCAN or might become so, and the hybrid hasn't tested any other charge. The valence-band top is the perfect cell's highest level, moved by r²SCAN's step from its k-point to the true top, and the gap of 3.5 eV is HSE06's by our DFT code. These values leave out spin–orbit coupling, which hardly changes the ground state's gap.", "As the Fermi level rises through the gap, the defect's charge goes from +2 to +1, then 0. (+2/+1) is shallow: no deeper state of its electron was found, and a hydrogen-like model with a calculated band mass of 0.31 free-electron masses binds it by roughly 0.054 eV. (+1/0) is shallow: no deeper state of its electron was found, and a hydrogen-like model with a calculated band mass of 0.31 free-electron masses binds it by roughly 0.014 eV. No negative state was found to be stable in the gap.", "Counting from the valence-band top, the study from r²SCAN's energies, in the same gap, has (+2/+1) shallow, about 0.054 eV from the conduction-band bottom by a hydrogen-like model; (+1/0) shallow, about 0.014 eV from the conduction-band bottom by a hydrogen-like model.", "At a charge of +2, it has 6 O at 2.28 to 2.66 Å and 1 Sr at 2.54 Å, and one Sr atom has moved 1.3 Å away from it.", "In HSE06 some of the charge is in a band at a charge of +1, so that state is left out.", "No run was made at a negative charge, since the search stops where PBEsol shows no level of the defect's own for more electrons, so such a state isn't ruled out.", "These further numbers aren't settled. A state at a charge of +1 isn't counted, since some of the charge is in a band. If it is counted, then by HSE06's own states, at +2 and +1, (+2/+1) lies 0.48 eV inside the conduction band. The energy of so spread an electron depends on the cell. At its one k-point, the perfect crystal's lowest empty level lies 1.03 eV above the conduction-band bottom, and the electron gains up to 0.16 eV by exchange with itself.", "A shallow level's depth isn't the hybrid's own, since the model takes its mass and permittivity from the study in r²SCAN. HSE06 often makes so wide a gap too narrow, by a few tenths of an eV or, in the widest, by over 2 eV, so levels may lie further from one edge or both than is given, and one just inside the true gap may be missed.", "The remaining notes are on the crystal's structure and ground state.", "The crystal lies 7 meV per atom above another structure of this formula, a measured one (COD 9014162) in space group Pnma."]}, "run_times": {"this_property": ["Our DFT code, HSE06 single point with band energies (10 atoms, 75 k-points, bands at 3 k-points): 27 s on 16 vCPUs (AMD EPYC).", "Our DFT code, r²SCAN single point with band energies (10 atoms, 5×5×5 k-mesh, bands at 4 k-points): 6 s on 4 vCPUs (AMD EPYC).", "Our DFT code, r²SCAN DFPT Γ-point phonons, permittivity and Born charges with their ground state (10 atoms, 5×5×5 k-mesh, further k-points of its own for the field's response): 19 s on 16 vCPUs (AMD EPYC).", "pydefect, finite-size charge corrections, 7 runs: 2 to 3 s each on 4 vCPUs, summing to 16 s.", "Its runs, timed or not, include those on the perfect crystal, and the semilocal search for the defect's structures."]}}